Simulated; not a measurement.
{"formula": "CsGdZnPo3", "space_group": "Cmcm", "property": "electric field gradients and quadrupole couplings", "method": {"name": "r²SCAN+rVV10", "program": "dft", "known_error": "In our tests on 74 crystals, none a known magnet or with a U, 83 quadrupole couplings lay typically 10% from the measured ones, but small ones can be far off, and in four salts with nearly degenerate d orbitals Fe's Mössbauer splittings were mostly 1.6 to 3 times too large."}, "notes": ["The gradients are for atoms at rest. Vzz is the tensor's principal value of largest size. A coupling is the size of eQVzz/h, for the isotope's tabulated quadrupole moment Q (Stone, IAEA, INDC(NDS)-0833, 2021). A site's number counts its element's sites in the structure's order.", "Spin–orbit coupling is left out, which can move the gradients at and beside Gd and Po. In our tests it moved some heavy elements' by next to nothing, and Bi's in Bi₂Se₃ by over half.", "The gradient at Gd is less sure than the known error says: in our tests on three metals, Gd's was 0.4 to 1.6 times the measured one.", "We haven't compared a gradient at Po1 and Po2 with measurement, so the known error doesn't cover it.", "The gradients are those of the magnetic state, whose order, uneven filling of the orbitals or slight distortion can give a site a gradient or an asymmetry that the structure's symmetry forbids. Where it makes a site's atoms differ, the largest is given. An NQR line leaves out the hyperfine field of that order, which would split it.", "The remaining notes are on the crystal's structure and ground state.", "Nearly all the compounds of Po from which the hull is built are copies of like elements' compounds, so a missing competing phase is likelier than usual.", "The ground state's band edges weren't searched for again with spin–orbit coupling, so its gap with that may be too wide. The ground state's two gaps alone don't show whether spin–orbit coupling has inverted the bands.", "Without spin–orbit coupling, the gap in r²SCAN+rVV10 of a compound of Pb, Bi or Po can be far wider than the real one, as it is in PbTe and Bi₂Te₃.", "With spin–orbit coupling a gap in r²SCAN+rVV10 is usually too narrow, unless the bands are inverted, so it needn't be nearer the real one than the gap without.", "r²SCAN+rVV10 can choose the wrong magnetic order, or give one to a crystal that really has none."], "caution": "Some of these results are doubtful; see the notes after them.", "values": {"sites": {"Cs": {"Vzz_1e21_V_per_m2": 2.64, "asymmetry": 0.49, "isotope": "133Cs", "quadrupole_coupling_size_MHz": 0.219, "highest_NQR_line_MHz": 0.046}, "Gd": {"Vzz_1e21_V_per_m2": 4.76, "asymmetry": 0.36, "isotope": "155Gd", "quadrupole_coupling_size_MHz": 146, "highest_NQR_line_MHz": 74.7}, "Zn": {"Vzz_1e21_V_per_m2": -2.42, "asymmetry": 0.59, "Vzz_axis": "along c", "isotope": "67Zn", "quadrupole_coupling_size_MHz": 7.15, "highest_NQR_line_MHz": 2.03}, "Po1": {"Vzz_1e21_V_per_m2": 36.5, "asymmetry": 0.95}, "Po2": {"Vzz_1e21_V_per_m2": 56.4, "asymmetry": 0.02}}}, "structure": {"cell": {"a": 4.505, "b": 16.981, "c": 11.949}, "sites": [["Cs", "4c", 0, 0.254, 0.25], ["Gd", "4a", 0, 0, 0], ["Zn", "4c", 0, 0.541, 0.25], ["Po", "4c", 0, 0.9393, 0.25], ["Po", "8f", 0, 0.3732, 0.5566]], "relaxed_in": "r²SCAN+rVV10", "starting_structure": "a guess, made by putting other elements into another crystal's structure, with its cell estimated from like compounds, by learned potentials and a fit to DFT's volumes"}, "ground_state": {"method": "r²SCAN+rVV10", "program": "dft", "energy_above_hull_meV_per_atom": 0, "magnetic_order": "antiferromagnetic"}, "notes_on_the_results": {"notes": ["Where the asymmetry is near 1, Vzz's sign and axis say little."]}, "run_times": {"this_property": ["r²SCAN+rVV10 single point with electric field gradients (24 atoms, 48 k-points, spin-polarised): 4.1 min on 16 vCPUs (Intel Xeon)."]}}